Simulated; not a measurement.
{"series": "Exchange of hydroxide, oxide or water for L, with a charge of 0, to give V(V) with 3 × L, at a net charge of −1", "what_changes": "the ligand L", "about": "These values are gathered from the members' own records, and the series may have further members that aren't given here. A pair of members is compared in the methods that have both. The methods disagree on it if two put it in opposite orders, each by more than any stated margin, and it's otherwise too close to tell if one is within that margin. Signs are counted likewise. A percentage is null where the mean size is within the margin. Agreement between methods doesn't show that they're right.", "quantities": [{"quantity": "log₁₀ K of exchange, with 12 outer waters", "methods_and_checks": ["Single points in def2-TZVPD and SMD water, with any CCSD(T) in a local approximation (DLPNO) and near its basis limit, on B3LYP-D4's structures and vibrations of the lowest forms that a learned potential proposed, at 25 °C. Any CCSD(T) has ωB97M-V's outer waters. All methods share their arrangements, which scatter by about 6 kJ/mol a solute, so small differences between members may be chance. We found too few measured constants of this sort to check it. As a rough guide, this is the check of our binding constants. Against 553 binding constants that were measured, or follow from measured constants, ωB97M-V's values with 12 outer waters were 2.5 powers of ten off on average (50% of their mean size), with a mean error of +1.8.", "The local approximation can err more for a metal's oxo ions than for other species. On seven such reactions it was within 0.04 eV of canonical CCSD(T) for four, and off by 1.0, 2.2 and 2.3 powers of ten for the rest, the last being for HMnO₄'s pKa with no outer waters, which it puts at −2.0 against the canonical −4.3 (about 50% off)."], "members": [{"member": "fluoride, as HF", "note": "[VO₂F₂]⁻ + HF + H₂O ⇌ [VOF₃(OH)(H₂O)]⁻. Its record lists a doubt.", "ωB97M-V": 0.7, "PBE0-D3(BJ)": -2.9, "r²SCAN-D4": 0.0}, {"member": "peroxide, as H₂O₂", "note": "[VO(O₂)₂(H₂O)]⁻ + H₂O₂ ⇌ [VO(H₂O₂)(O₂)₂]⁻ + H₂O.", "ωB97M-V": -3.8, "PBE0-D3(BJ)": -3.2, "r²SCAN-D4": -2.8, "CCSD(T)": -4.4}]}, {"quantity": "log₁₀ K of exchange, with no outer waters", "methods_and_checks": ["Single points in def2-TZVPD and SMD water, with any CCSD(T) in a local approximation (DLPNO) and near its basis limit, on B3LYP-D4's structures and vibrations of the lowest forms that a learned potential proposed, at 25 °C. Each species' form was chosen by ωB97M-V, allowing for outer waters, and so needn't be its lowest without them, or in another method. We found too few measured constants of this sort to check it. As a rough guide, this is the check of our binding constants. Against 553 binding constants that were measured, or follow from measured constants, ωB97M-V's values with no outer waters were 9.3 powers of ten off on average (185% of their mean size), with a mean error of +9.3.", "The local approximation can err more for a metal's oxo ions than for other species. On seven such reactions it was within 0.04 eV of canonical CCSD(T) for four, and off by 1.0, 2.2 and 2.3 powers of ten for the rest, the last being for HMnO₄'s pKa with no outer waters, which it puts at −2.0 against the canonical −4.3 (about 50% off)."], "members": [{"member": "fluoride, as HF", "note": "[VO₂F₂]⁻ + HF + H₂O ⇌ [VOF₃(OH)(H₂O)]⁻. Its record lists a doubt.", "ωB97M-V": -1.2, "PBE0-D3(BJ)": -2.5, "r²SCAN-D4": 1.4, "LC-ωPBE-D3(BJ)": -2.8}, {"member": "peroxide, as H₂O₂", "note": "[VO(O₂)₂(H₂O)]⁻ + H₂O₂ ⇌ [VO(H₂O₂)(O₂)₂]⁻ + H₂O.", "ωB97M-V": -3.9, "PBE0-D3(BJ)": -4.0, "r²SCAN-D4": -3.4, "LC-ωPBE-D3(BJ)": -4.3, "CCSD(T)": -4.5}]}, {"quantity": "the product's shortest bond from the centre to that ligand, in Å", "methods_and_checks": ["B3LYP-D4 in C-PCM water, with no outer waters. Each species' form was chosen by ωB97M-V, allowing for outer waters, and so needn't be its lowest without them, or in another method."], "members": [{"member": "fluoride, as HF", "note": "In [VOF₃(OH)(H₂O)]⁻.", "B3LYP-D4": 1.843}, {"member": "peroxide, as H₂O₂", "note": "In [VO(H₂O₂)(O₂)₂]⁻.", "B3LYP-D4": 1.84}]}]}